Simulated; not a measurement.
{"formula": "MgZnGa4", "space_group": "P-1", "property": "electric field gradients and quadrupole couplings", "method": {"name": "r²SCAN", "program": "dft", "known_error": "In our tests on 74 crystals, 83 quadrupole couplings of various elements lay typically 10% from the measured ones, and within 25% four times in five, though small ones can be far off."}, "notes": ["The gradients are for atoms at rest. Vzz is the tensor's principal value of largest size. A coupling is the size of eQVzz/h, for the isotope's tabulated quadrupole moment Q (Stone, IAEA, INDC(NDS)-0833, 2021). A site's number counts its element's sites in the structure's order."], "caution": "Some of these results are doubtful; see the notes after them.", "values": {"sites": {"Mg": {"Vzz_1e21_V_per_m2": -1.04, "asymmetry": 0.53, "isotope": "25Mg", "quadrupole_coupling_size_MHz": 5.03, "highest_NQR_line_MHz": 1.44}, "Zn": {"Vzz_1e21_V_per_m2": -3.65, "asymmetry": 0.52, "isotope": "67Zn", "quadrupole_coupling_size_MHz": 10.8, "highest_NQR_line_MHz": 3.08}, "Ga1": {"Vzz_1e21_V_per_m2": 7.01, "asymmetry": 0.15, "Vzz_axis": "at 73° to its shortest bond (to Ga)", "isotope": "69Ga", "quadrupole_coupling_size_MHz": 29.0, "highest_NQR_line_MHz": 14.5}, "Ga2": {"Vzz_1e21_V_per_m2": 7.92, "asymmetry": 0.24, "Vzz_axis": "at 86° to its shortest bond (to Zn)", "isotope": "69Ga", "quadrupole_coupling_size_MHz": 32.7, "highest_NQR_line_MHz": 16.5}, "Ga3": {"Vzz_1e21_V_per_m2": 4.43, "asymmetry": 0.44, "Vzz_axis": "at 71° to its shortest bond (to Ga)", "isotope": "69Ga", "quadrupole_coupling_size_MHz": 18.3, "highest_NQR_line_MHz": 9.46}, "Ga4": {"Vzz_1e21_V_per_m2": 7.03, "asymmetry": 0.73, "Vzz_axis": "at 87° to its shortest bond (to Ga)", "isotope": "69Ga", "quadrupole_coupling_size_MHz": 29.1, "highest_NQR_line_MHz": 15.8}}}, "structure": {"cell": {"a": 4.46, "b": 6.333, "c": 8.106, "alpha": 98.3, "beta": 104.53, "gamma": 85.15}, "sites": [["Mg", "2i", 0.2416, 0.2527, 0.2053], ["Zn", "2i", 0.2133, 0.7503, 0.1416], ["Ga", "2i", 0.4004, 0.3425, 0.5715], ["Ga", "2i", 0.288, 1.0348, 0.859], ["Ga", "2i", 0.2669, 0.4727, 0.8633], ["Ga", "2i", 0.1378, 0.8072, 0.5576]], "relaxed_in": "r²SCAN", "starting_structure": "a calculated one from the Alexandria database"}, "ground_state": {"method": "r²SCAN", "program": "dft", "energy_above_hull_meV_per_atom": 80, "magnetic_order": "none"}, "notes_on_the_results": {"notes": ["By Löwdin's projections, Ga1's p orbital along the axis of Vzz holds 0.64 electrons, and the two across it 0.82 each on average; Ga2's p orbital along the axis of Vzz holds 0.73 electrons, and the two across it 0.95 each on average; Ga4's p orbital along the axis of Vzz holds 0.60 electrons, and the two across it 0.75 each on average. These counts move charge from anions to cations, so they compare only between sites with like neighbours, and to about 0.03 electron. In our tests such counts followed large changes of a gradient, but not always those of about 10%.", "At Mg and Zn, a coarser mesh of k-points may change the gradient by up to a quarter, or by 0.04 × 10²¹ V/m² where it is small.", "The remaining notes are on the crystal's structure and ground state.", "The crystal's relaxation moved far from the starting structure."]}, "run_times": {"this_property": ["r²SCAN single point with electric field gradients, 2 runs (12 atoms): 16 s (396 k-points) and 30 s (896 k-points) on 16 vCPUs (AMD EPYC).", "r²SCAN single point (12 atoms, 396 k-points): 48 s on 16 vCPUs (Intel Xeon).", "Together these used 25 vCPU-minutes."]}}